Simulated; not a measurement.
{"formula": "Al2S3", "space_group": "I4_1/amd", "property": "doping limits", "method": {"name": "r²SCAN supercells of the charged native defects, at one k-point, corrected for their size, and set against HSE06's band edges", "program": "VASP 6.6.1, with our DFT code for the band edges and the permittivity, and pydefect 0.10.1 for the correction", "known_error": "Where two crystals' limits differed by 0.75 eV or more, the one with the lower value had reached the higher measured carrier density in 26 of 26 p-type pairs, mostly against three oxides, and 36 of 47 n-type ones, and in wide gaps the limits can be too hopeful by 0.7 eV or more."}, "notes": ["The limits are from vacancies of Al and S; interstitial Al and S; the antisites S on Al and Al on S. Net charges are in brackets, with any spin. With its electrons paired, each is taken at its usual charges, or, if it has none, at growing charges of both signs, up to one that is too great for it, and beyond 4 only as far as its ions' full charges lead. Unpaired electrons are tried where one of those states has a level for them. A listed state needn't be the defect's stable one anywhere in the gap, and at a high charge may include carriers that the host traps beside it. The supercell has 80 atoms, and its images lie 10.0 Å apart. There, at one mean-value k-point, away from Γ, VASP relaxed 63 defect structures with PBEsol, and then, with r²SCAN, each defect's best at each charge that it held. A relaxation stops, often at its first step in the second functional, once it is predicted to gain under 4 meV more in the first or 8 meV in the second, and that gain is counted. One that runs out of steps may have up to 50 meV left. The size correction (after Kumagai and Oba) uses a static permittivity of 10.2 to 10.7 by axis.", "A limit is the Fermi level at which the first of these native defects costs nothing, and says nothing of whether a dopant dissolves or is shallow.", "The remaining notes are on the crystal's structure and ground state.", "The gap in r²SCAN is typically 20 to 30% too narrow, by our tests."], "values": {"host_band_gap_eV": 2.59, "p_type_limit_above_valence_band_eV": 0.61, "n_type_limit_below_conduction_band_eV": -0.11, "growth_for_these_limits": "the best for each doping"}, "structure": {"origin_choice": 2, "cell": {"a": 7.049, "c": 29.966}, "sites": [["Al", "8c", 0, 0, 0], ["Al", "8e", 0, 0.25, 0.2047], ["Al", "16h", 0, 0.0204, 0.6683], ["S", "16h", 0, 0.0072, 0.7496], ["S", "16h", 0, 0.013, 0.078], ["S", "16h", 0, 0.0192, 0.4131]], "relaxed_in": "r²SCAN", "starting_structure": "a calculated one from the Materials Project"}, "ground_state": {"method": "r²SCAN", "program": "our DFT code", "energy_above_hull_meV_per_atom": 0, "magnetic_order": "none"}, "notes_on_the_results": {"notes": ["Aligned by the mean electrostatic potential, HSE06's valence-band top lies 0.46 eV below r²SCAN's, and its conduction-band bottom 0.05 eV above r²SCAN's, whose gap is 2.07 eV with the supercell's settings. The chemical potentials are bounded by the crystal's competing phases, calculated in our DFT code with r²SCAN at 0 K. Any lower form of its own formula is ignored.", "p-type limit: 0.61 eV, counted from the valence-band top into the gap. With the Fermi level there, interstitial Al (3+) costs nothing. This is in the growth that favours p-type doping most, with chemical potentials, counted from the elements at 0 K, of −3.11 eV for Al and 0.00 eV for S, in equilibrium with elemental S.", "In that growth, with the Fermi level at the valence-band top, the formation energies, in the order in which the donors would pin it, are −1.84 eV for interstitial Al (3+), 0.09 eV for the S vacancy (2+), 0.48 eV for Al on S (5+), 1.59 eV for Al on S (4+, spin 1/2), 1.98 eV for Al on S (3+), 0.77 eV for S on Al (+), 4.52 eV for Al on S (2+, spin 1/2), 2.30 eV for the S vacancy (+, spin 1/2) and 5.92 eV for Al on S (+). Interstitial Al (3+) has 4 S at 2.27 Å.", "n-type limit: −0.11 eV, counted from the conduction-band bottom into the gap, and so inside the band. Only with the Fermi level there would the Al vacancy (3−) cost nothing. In a gap this wide, the error in that edge leaves it open whether n-type doping is hindered. This is in the growth that favours n-type doping most, with chemical potentials, counted from the elements at 0 K, of 0.00 eV for Al and −2.07 eV for S, in equilibrium with elemental Al.", "In that growth, with the Fermi level at the conduction-band bottom, the formation energies, in the order in which the acceptors would pin it, are 0.34 eV for the Al vacancy (3−), 4.07 eV for Al on S (3−), 3.45 eV for Al on S (2−, spin 1/2), 4.03 eV for interstitial S (2−), 3.47 eV for Al on S (−) and 4.92 eV for interstitial S (−, spin 1/2). Where a defect costs more at a greater charge, by these energies it never takes that charge with the Fermi level in the gap. Around the Al vacancy (3−), its 4 nearest S (at first 2.27 Å away) move about 0.05 Å outwards.", "HSE06 often falls short in a gap this wide. DD-RSH-CAM, a hybrid whose exact exchange follows the crystal's screening in r²SCAN, puts the band edges 3.1 eV apart, by our DFT code and without spin–orbit coupling. With its edges in place of HSE06's, the same defects would give a p-type limit of 0.86 eV and an n-type limit of 0.13 eV. In our tests on four oxides and nitrides, published n-type limits lay within about 0.2 eV of DD-RSH-CAM's, and three p-type ones between the two hybrids'.", "S on Al (3+), S on Al (2+) and the Al vacancy (2−) are left out, since each doesn't hold that charge here, and takes electrons from the valence band or from distant atoms. The S vacancy (2−) and the S vacancy (−) are left out, since each doesn't hold that charge here, and gives electrons to the conduction band or to distant atoms. Whether a defect holds a charge was tested only in PBEsol or r²SCAN, so a state that is left out might be held with the Fermi level between r²SCAN's band edge and HSE06's. The n-type limit lies beyond r²SCAN's own band edge, so such a state could pin the Fermi level sooner. A hole or an electron in a wide orbital that is made of a band's own states is taken to move with that band's edge from r²SCAN to HSE06. The formation energies above include that change, which is 0.05 eV for the S vacancy (+, spin 1/2)."]}, "run_times": {"this_property": ["Our DFT code, r²SCAN single point (40 atoms, 25 k-points): 17 s on 4 vCPUs (AMD EPYC).", "Our DFT code, HSE06 single point with band energies (40 atoms, 25 k-points, bands at 1 k-point): 2.5 min on 32 vCPUs (AMD EPYC).", "Our DFT code, r²SCAN single point with band energies (40 atoms, 25 k-points, bands at 4 k-points): 9 s on 16 vCPUs (AMD EPYC).", "Our DFT code, r²SCAN DFPT Γ-point phonons, permittivity and Born charges with their ground state (40 atoms, 25 k-points, further k-points of its own for the field's response): 2.0 min on 16 vCPUs (AMD EPYC).", "pydefect, finite-size charge corrections, 78 runs: 2 to 3 s each on 4 vCPUs, summing to 2.9 min.", "Our DFT code, r²SCAN DFPT permittivity and Born charges with their ground state (40 atoms, 25 k-points, further k-points of its own for the field's response): 43 s on 16 vCPUs (AMD EPYC).", "Our DFT code, RPA@r²SCAN dielectric matrix at one q-point with its ground state (40 atoms, 9 k-points, 3,105 empty bands, 100 eV screening cutoff): 8.8 min on 16 vCPUs (AMD EPYC).", "Our DFT code, DD-RSH-CAM single point (40 atoms, 25 k-points): 1.7 min on 32 vCPUs (Intel Xeon).", "Our DFT code, DD-RSH-CAM's screened stand-in single point with band energies (40 atoms, 25 k-points, bands at 1 k-point): 2.9 min on 32 vCPUs (Intel Xeon).", "Its runs, timed or not, include those on the perfect crystal, and any on an element, but not those behind its hull of competing phases."]}}